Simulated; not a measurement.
{"formula": "Na2Sr(CO3)2", "space_group": "R-3", "property": "spin–orbit splittings at the band edges", "method": {"name": "r²SCAN with spin–orbit coupling", "program": "dft", "known_error": "In our tests on 11 semiconductors with no atom heavier than tellurium, r²SCAN's split-off energies were typically 5% under the measured ones (in Carrier and Wei, arXiv:cond-mat/0403409), while its gaps are usually too narrow, and its spin splittings have had only one test against measurement (Sakano et al., arXiv:1205.3005)."}, "notes": ["The bands, and so the gap, were made self-consistent with spin–orbit coupling, with no atom moved.", "The crystal has an inversion, which with time reversal keeps every level twofold, so no band's spins are split.", "Coordinates of k are in the reciprocal axes of the conventional cell.", "The remaining notes are on the crystal's structure and ground state.", "The gap in r²SCAN is typically 20 to 30% too narrow, by our tests."], "structure": {"cell": {"a": 5.106, "c": 18.775}, "sites": [["Na", "6c", 0, 0, 0.1847], ["Sr", "3a", 0, 0, 0], ["C", "6c", 0, 0, 0.4232], ["O", "18f", 0.0327, 0.2673, 0.5768]], "relaxed_in": "r²SCAN", "starting_structure": "a calculated one, made by putting other elements into a structure from the Materials Project or the Crystallography Open Database and relaxing it with the learned potential PET-OMat"}, "values": {"r²SCAN_gap_without_the_coupling_eV": 4.91, "r²SCAN_gap_with_the_coupling_eV": 4.91, "valence_top_at": "zone-boundary point k = (0.5, 0, 0.5)", "conduction_bottom_at": "Γ", "valence_spin_splitting_meV": 0, "valence_spin_splitting_coefficient_α_eV_Å": 0, "conduction_spin_splitting_meV": 0, "conduction_spin_splitting_coefficient_α_eV_Å": 0}, "ground_state": {"method": "r²SCAN", "program": "dft", "energy_above_hull_meV_per_atom": 37, "magnetic_order": "none"}, "notes_on_the_results": {"notes": ["Without the coupling, neither edge is a threefold level that lies clear of the other bands, so no split-off energy is given."]}, "run_times": {"this_property": ["r²SCAN+SOC single point with band energies (11 atoms, 81 k-points, with a search for the band edges over many further k-points): 9 s on 16 vCPUs (Intel Xeon)."]}}